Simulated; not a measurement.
{"formula": "Cs2Th(NO3)6", "space_group": "P2_1/c", "property": "relaxed structure and formation energy", "method": {"name": "r²SCAN", "program": "our DFT code", "known_error": "On oxides and halides in our tests, it missed measured formation enthalpies by 0.07 eV per atom and volumes by 1% on average. Its competing phases and elements may have used any of our builds. Put on one zero, their energies agreed within 0.13 meV per atom in nine of ten, but about one magnetic run in fifty ended in another state."}, "notes": ["A learned potential took the relaxation's first steps, and DFT finished it. No distortion of lower symmetry was looked for, except any that an order of spins or orbitals brings, so the crystal may be unstable against one.", "The values with spin–orbit coupling rest on a further run, with no atom moved. All the others leave it out. In our tests on ThN and ThTe, the coupling raised the formation energy by 0.01 eV per atom in our DFT code, but by 0.06 and 0.03 in VASP.", "The hull is built from a list of measured and predicted phases of these elements, in the same method. Most of those were relaxed by a learned potential and then loosely by DFT, which in a few left the potential's cell as it was.", "In our tests the cohesive energies of Th to Cm missed by up to 1 eV per atom.", "A label such as N1 counts that element's sites, in the structure's order.", "The formation energy is relative to bcc Cs, fcc Th, N₂ molecules and O₂ molecules.", "Our list of phases has no other structure of this formula, so none was compared.", "Thorium has no stable isotope, so this crystal is radioactive.", "The gap in r²SCAN is typically 20 to 30% too narrow, by our tests."], "structure": {"cell": {"a": 8.278, "b": 7.236, "c": 15.675, "beta": 120.63}, "sites": [["Cs", "4e", 0.355, 0.2387, 0.3383], ["Th", "2a", 0, 0, 0], ["N", "4e", 0.115, 0.7387, 0.8913], ["N", "4e", 0.2051, 0.7467, 0.1758], ["N", "4e", 0.3353, 0.2444, 0.062], ["O", "4e", 0.0205, 0.6136, 0.3519], ["O", "4e", 0.0309, 0.7303, 0.1147], ["O", "4e", 0.1402, 0.6247, 0.8429], ["O", "4e", 0.1771, 0.7211, 0.9836], ["O", "4e", 0.2263, 0.2309, 0.5956], ["O", "4e", 0.282, 0.6078, 0.6654], ["O", "4e", 0.2955, 0.633, 0.2392], ["O", "4e", 0.3107, 0.0934, 0.0141], ["O", "4e", 0.4536, 0.1449, 0.5725]], "relaxed_in": "r²SCAN", "before_relaxation": {"source": "a measured one from the Crystallography Open Database", "space_group": "P2_1/c", "cell": {"a": 8.126, "b": 7.187, "c": 15.583, "beta": 120.63}, "sites": [["Cs", "4e", 0.3483, 0.2456, 0.3377], ["Th", "2a", 0, 0, 0], ["N", "4e", 0.1193, 0.7394, 0.8915], ["N", "4e", 0.2073, 0.7456, 0.1762], ["N", "4e", 0.3383, 0.25, 0.065], ["O", "4e", 0.0265, 0.609, 0.3524], ["O", "4e", 0.0296, 0.7276, 0.1142], ["O", "4e", 0.1394, 0.6225, 0.8417], ["O", "4e", 0.183, 0.7212, 0.9846], ["O", "4e", 0.2249, 0.2274, 0.5978], ["O", "4e", 0.2851, 0.6068, 0.6664], ["O", "4e", 0.2995, 0.632, 0.2406], ["O", "4e", 0.3172, 0.0972, 0.0176], ["O", "4e", 0.457, 0.1358, 0.5756]]}}, "values": {"formation_energy_eV_per_atom": -1.042, "energy_above_hull_meV_per_atom": 0, "cohesive_energy_eV_per_atom": 4.27, "band_gap_eV": 4.31, "gap_is_direct": true, "least_direct_gap_eV": 4.31, "density_g_per_cm3": 3.58, "volume_Å3_per_atom": 14.96, "magnetic_order": "none", "formation_energy_with_spin_orbit_eV_per_atom": -1.041, "band_gap_with_spin_orbit_eV": 4.3, "least_direct_gap_with_spin_orbit_eV": 4.3, "dimensions_of_bonding": 3, "is_polar": false, "nearest_neighbours_Å": {"N–O": 1.21, "Th–O": 2.55, "Cs–O": 3.15}, "neighbours": {"Cs": "14 O at 3.15 to 3.74 Å [1 more O at 3.96 Å]", "Th": "12 O at 2.55 to 2.59 Å [distorted ThO₁₂ icosahedron]", "N1, N2 and N3": "3 O at 1.21 to 1.28 Å", "O1, O4 and O5": "1 N at 1.27 to 1.28 Å, 1 Th at 2.55 to 2.59 Å and 1 Cs at 3.15 to 3.43 Å", "O2": "1 N at 1.27 Å, 1 Th at 2.58 Å and 1 Cs at 3.63 Å", "O3": "1 N at 1.21 Å and 1 Cs at 3.20 Å", "O6": "1 N at 1.28 Å, 1 Th at 2.57 Å and 2 Cs at 3.23 and 3.51 Å", "O7": "1 N at 1.21 Å and 2 Cs at 3.16 and 3.74 Å", "O8": "1 N at 1.28 Å, 1 Th at 2.56 Å and 2 Cs at 3.20 and 3.62 Å", "O9": "1 N at 1.21 Å and 2 Cs at 3.15 and 3.40 Å"}, "shortest_distances_of_other_pairs_Å": {"Cs–N": 3.6}, "lowest_mixture_of_other_formulas": [{"formula": "N2O4", "space_group": "Im-3", "share_of_atoms": 0.444, "formation_energy_eV_per_atom": -0.176, "structure_is_from": "the Materials Project"}, {"formula": "CsNO3", "space_group": "P3_1", "share_of_atoms": 0.37, "formation_energy_eV_per_atom": -1.072}, {"formula": "ThO2", "space_group": "Fm-3m", "share_of_atoms": 0.111, "formation_energy_eV_per_atom": -4.194, "structure_is_from": "the Materials Project"}, {"formula": "O2", "space_group": "C2/m", "share_of_atoms": 0.074, "formation_energy_eV_per_atom": -0.028, "structure_is_from": "the Materials Project"}], "energy_above_that_mixture_meV_per_atom": -98}, "measured": ["Measured at 123 K: a = 8.126 Å, b = 7.187 Å, c = 15.583 Å and β = 120.63° (Woidy and Kraus, Acta Crystallographica E, 2014; COD 2239798). The relaxed volume is 3.2% larger. In the measured cell, the relaxed fractional coordinates put every atom within 0.08 Å of its measured place.", "Measured on Cs2Th(NO3)6 (phase not stated): density 3.642 g/cm³.", "Measured: volume 14.50 Å³/atom (123 K, diffraction)."], "notes_on_the_results": {"notes": ["Through its 12 O, Th shares edges with 6 N. Through its 3 O, each N shares an edge with 1 Th. That count leaves out Cs.", "The relaxed crystal is itself among the listed phases, and the Materials Project or the COD lists a sample in its space group.", "No moments survive from a start with parallel spins.", "The band gap is direct, at the zone-boundary point k = (0.5, 0, 0). The conduction bands are as low at Γ, to within 0.01 eV. Here k is in the reciprocal axes of the conventional cell."]}, "run_times": {"relaxation_and_ground_state": ["The learned potential PET-MAD, first guess at the structure, which DFT may not use (54 atoms): 20 s on 4 vCPUs (AMD EPYC).", "Our DFT code, r²SCAN single point, 2 runs (54 atoms): 19 s (18 k-points, spin-polarised) and 20 s (48 k-points) on 16 vCPUs (AMD EPYC).", "Our DFT code, r²SCAN single point (54 atoms, 8 k-points): 17 s on 4 vCPUs (AMD EPYC).", "Our DFT code, r²SCAN relaxation (54 atoms, 18 k-points, 6 steps): 26 s on 16 vCPUs (AMD EPYC).", "Our DFT code, r²SCAN single point with band energies, 2 runs (54 atoms, 18 k-points): 20 s (bands at 21 k-points) and 28 s (bands at 45 k-points) on 16 vCPUs (AMD EPYC).", "Our DFT code, r²SCAN+SOC single point with band energies (54 atoms, 8 k-points, bands at 13 k-points): 41 s on 16 vCPUs (AMD EPYC).", "Together these used 44 vCPU-minutes."]}}